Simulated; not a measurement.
{"formula": "SrAl2SnSi", "space_group": "P3m1", "property": "electric field gradients and quadrupole couplings", "method": {"name": "r²SCAN", "program": "dft", "known_error": "In our tests on 74 crystals, 83 quadrupole couplings of various elements lay typically 10% from the measured ones, and within 25% four times in five, though small ones can be far off."}, "notes": ["The gradients are for atoms at rest. Vzz is the tensor's principal value of largest size. A coupling is the size of eQVzz/h, for the isotope's tabulated quadrupole moment Q (Stone, IAEA, INDC(NDS)-0833, 2021). A site's number counts its element's sites in the structure's order.", "Spin–orbit coupling is left out, which can move the gradients at and beside Sn. In our tests it moved some heavy elements' by next to nothing, and Bi's in Bi₂Se₃ by over half."], "caution": "Some of these results are doubtful; see the notes after them.", "structure": {"cell": {"a": 4.355, "c": 7.693}, "sites": [["Sr", "1a", 0, 0, 0], ["Al", "1b", "1/3", "2/3", 0.3499], ["Al", "1c", "2/3", "1/3", 0.5937], ["Sn", "1b", "1/3", "2/3", 0.7167], ["Si", "1c", "2/3", "1/3", 0.2612]], "relaxed_in": "r²SCAN", "starting_structure": "a calculated one from the Open Quantum Materials Database"}, "values": {"sites": {"Sr": {"Vzz_1e21_V_per_m2": -0.56, "asymmetry": 0.0, "isotope": "87Sr", "quadrupole_coupling_size_MHz": 4.1, "highest_NQR_line_MHz": 0.683}, "Al1": {"Vzz_1e21_V_per_m2": 0.28, "asymmetry": 0.0, "Vzz_axis": "along c (towards a neighbouring Sn)", "isotope": "27Al", "quadrupole_coupling_size_MHz": 1.0, "highest_NQR_line_MHz": 0.301}, "Al2": {"Vzz_1e21_V_per_m2": -0.16, "asymmetry": 0.0, "Vzz_axis": "along c (towards a neighbouring Si)", "isotope": "27Al", "quadrupole_coupling_size_MHz": 0.582, "highest_NQR_line_MHz": 0.175}, "Sn": {"Vzz_1e21_V_per_m2": 1.71, "asymmetry": 0.0}, "Si": {"Vzz_1e21_V_per_m2": -1.65, "asymmetry": 0.0}}}, "ground_state": {"method": "r²SCAN", "program": "dft", "energy_above_hull_meV_per_atom": 54, "magnetic_order": "none"}, "notes_on_the_results": {"notes": ["By Löwdin's projections, Al1's p orbital along the axis of Vzz holds 0.64 electrons, and the two across it 0.61 each on average; Al2's p orbital along the axis of Vzz holds 0.65 electrons, and the two across it 0.65 each on average. These counts move charge from anions to cations, so they compare only between sites with like neighbours, and to about 0.03 electron. In our tests an imbalance of under 0.2 electron followed the gradient poorly.", "At Sr, Sn and Si, a coarser mesh of k-points may change the gradient by up to a quarter, or by 0.04 × 10²¹ V/m² where it is small."]}, "run_times": {"this_property": ["r²SCAN single point with electric field gradients (5 atoms, 3,600 k-points): 13 s on 16 vCPUs (Intel Xeon).", "r²SCAN single point with electric field gradients (5 atoms, 1,944 k-points): 33 s on 4 vCPUs (Intel Xeon).", "r²SCAN single point (5 atoms, 972 k-points): 18 s on 4 vCPUs (Intel Xeon).", "Together these used 6.9 vCPU-minutes."]}}